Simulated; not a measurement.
{"formula": "C6H8ClNO2", "space_group": "P2_1/c", "property": "electric field gradients and quadrupole couplings", "method": {"name": "r²SCAN+rVV10", "program": "dft", "known_error": "In our tests on 74 crystals, 83 quadrupole couplings of various elements lay typically 10% from the measured ones, and within 25% four times in five, though small ones can be far off."}, "notes": ["The gradients are for atoms at rest. Vzz is the tensor's principal value of largest size. A coupling is the size of eQVzz/h, for the isotope's tabulated quadrupole moment Q (Stone, IAEA, INDC(NDS)-0833, 2021). A site's number counts its element's sites in the structure's order.", "Our tests had no ²H, and no ¹⁴N in a molecule. Where water or a CH₃, NH₃ or NH₄ group turns, a measured coupling is an average, and can be far smaller.", "The remaining notes are on the crystal's structure and ground state.", "In a crystal of molecules, the gap in r²SCAN+rVV10 was typically 35 to 45% narrower than by G₀W₀ in our tests."], "caution": "Some of these results are doubtful; see the notes after them.", "structure": {"cell": {"a": 4.513, "b": 15.375, "c": 10, "beta": 90.54}, "sites": [["C", "4e", 0.0041, 0.0189, 0.2252], ["C", "4e", 0.0262, 0.1252, 0.4], ["C", "4e", 0.1213, 0.0471, 0.347], ["C", "4e", 0.1218, 0.1597, 0.5355], ["C", "4e", 0.2031, 0.5695, 0.3425], ["C", "4e", 0.2867, 0.6479, 0.2874], ["H", "4e", -0.0263, 0.1322, 0.6111], ["H", "4e", 0.0767, 0.5426, 0.6833], ["H", "4e", 0.2436, 0.7316, 0.1311], ["H", "4e", 0.2096, 0.2209, 0.98], ["H", "4e", 0.2865, 0.0096, 0.4011], ["H", "4e", 0.2982, 0.5501, 0.4375], ["H", "4e", 0.4427, 0.6924, 0.3337], ["H", "4e", 0.4487, 0.1382, 0.6551], ["O", "4e", 0.0828, 0.2507, 0.0457], ["O", "4e", 0.4131, 0.1321, 0.5579], ["N", "4e", 0.1724, 0.6726, 0.1694], ["Cl", "4e", 0.5119, 0.6522, 0.6436]], "relaxed_in": "r²SCAN+rVV10", "starting_structure": "a measured one from the Crystallography Open Database"}, "values": {"sites": {"C1": {"Vzz_1e21_V_per_m2": 4.6, "asymmetry": 0.13}, "C2": {"Vzz_1e21_V_per_m2": -3.14, "asymmetry": 0.79}, "C3": {"Vzz_1e21_V_per_m2": 2.94, "asymmetry": 0.22}, "C4": {"Vzz_1e21_V_per_m2": -3.02, "asymmetry": 0.69}, "C5": {"Vzz_1e21_V_per_m2": 3.16, "asymmetry": 0.18}, "C6": {"Vzz_1e21_V_per_m2": -3.61, "asymmetry": 0.83}, "H1": {"Vzz_1e21_V_per_m2": 2.56, "asymmetry": 0.03, "isotope": "2H", "quadrupole_coupling_size_MHz": 0.177, "highest_NQR_line_MHz": 0.134}, "H2": {"Vzz_1e21_V_per_m2": 2.69, "asymmetry": 0.05, "isotope": "2H", "quadrupole_coupling_size_MHz": 0.186, "highest_NQR_line_MHz": 0.142}, "H3": {"Vzz_1e21_V_per_m2": 2.61, "asymmetry": 0.12, "isotope": "2H", "quadrupole_coupling_size_MHz": 0.181, "highest_NQR_line_MHz": 0.141}, "H4": {"Vzz_1e21_V_per_m2": 3.24, "asymmetry": 0.15, "isotope": "2H", "quadrupole_coupling_size_MHz": 0.224, "highest_NQR_line_MHz": 0.176}, "H5": {"Vzz_1e21_V_per_m2": 2.8, "asymmetry": 0.05, "isotope": "2H", "quadrupole_coupling_size_MHz": 0.193, "highest_NQR_line_MHz": 0.147}, "H6": {"Vzz_1e21_V_per_m2": 2.85, "asymmetry": 0.05, "isotope": "2H", "quadrupole_coupling_size_MHz": 0.197, "highest_NQR_line_MHz": 0.15}, "H7": {"Vzz_1e21_V_per_m2": 2.74, "asymmetry": 0.07, "isotope": "2H", "quadrupole_coupling_size_MHz": 0.189, "highest_NQR_line_MHz": 0.145}, "H8": {"Vzz_1e21_V_per_m2": 3.18, "asymmetry": 0.17, "isotope": "2H", "quadrupole_coupling_size_MHz": 0.22, "highest_NQR_line_MHz": 0.174}, "O1": {"Vzz_1e21_V_per_m2": 15.7, "asymmetry": 0.9, "isotope": "17O", "quadrupole_coupling_size_MHz": 9.75, "highest_NQR_line_MHz": 2.62}, "O2": {"Vzz_1e21_V_per_m2": 15.4, "asymmetry": 0.96, "isotope": "17O", "quadrupole_coupling_size_MHz": 9.54, "highest_NQR_line_MHz": 2.54}, "N": {"Vzz_1e21_V_per_m2": 2.09, "asymmetry": 0.05, "isotope": "14N", "quadrupole_coupling_size_MHz": 1.03, "highest_NQR_line_MHz": 0.786}, "Cl": {"Vzz_1e21_V_per_m2": 2.77, "asymmetry": 0.45, "Vzz_axis": "at 30° to the line to its nearest atom, an H", "isotope": "35Cl", "quadrupole_coupling_size_MHz": 5.47, "highest_NQR_line_MHz": 2.82}}}, "ground_state": {"method": "r²SCAN+rVV10", "program": "dft", "energy_above_hull_meV_per_atom": 212, "magnetic_order": "none"}, "notes_on_the_results": {"notes": ["By Löwdin's projections, Cl's p orbital along the axis of Vzz holds 1.84 electrons, and the two across it 1.91 each on average. These counts move charge from anions to cations, so they compare only between sites with like neighbours, and to about 0.03 electron. In our tests an imbalance of under 0.2 electron followed the gradient poorly.", "Where the asymmetry is near 1, Vzz's sign and axis say little.", "The remaining notes are on the crystal's structure and ground state.", "Its volume ends 6% smaller than in the measured structure from which it began. The calculation leaves out thermal and zero-point expansion.", "Another structure of this formula, in space group P-1, made of separate Cl and C₆H₈O₂N groups whose atoms are bonded differently, lies 6 meV per atom below the crystal."]}, "run_times": {"this_property": ["r²SCAN+rVV10 single point with electric field gradients (72 atoms, 56 k-points): 12 s on 16 vCPUs (AMD EPYC).", "r²SCAN+rVV10 single point (72 atoms, 56 k-points): 63 s on 16 vCPUs (Intel Xeon).", "Together these used 20 vCPU-minutes."]}}